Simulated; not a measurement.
{"formula": "FeRuRh2", "space_group": "P4/mmm", "property": "plasma frequency and Fermi velocity", "method": {"name": "r²SCAN", "program": "The DFT code and BoltzTraP2 26.3.1", "known_error": "In our tests on 28 metals, its plasma frequencies missed the measured ones by 13% in the median and were mostly too high, most of all in the magnets Fe and FeSn, at 1.7 and 2.6 times the measured."}, "notes": ["BoltzTraP2 interpolated the bands from 525 irreducible k-points. The sums over the Fermi surface are at 300 K, without spin–orbit coupling. The plasma frequency is Drude's, unscreened. All electrons are taken to have one mean free path λ, which isn't calculated. Correlations that make electrons heavier are left out.", "These are the figures of the magnetic order that is given, and can change much with that order.", "The remaining notes are on the crystal's structure and ground state.", "r²SCAN puts the magnetic metals Cr, Fe and Co too low in energy beside many of their compounds, so one that has been made can seem unstable, most of all where that element is among its competing phases.", "r²SCAN can give a metal moments that are too large, or that the real one lacks, and can choose the wrong order."], "caution": "The crystal's structure or ground state is in some doubt; see the notes after the results.", "structure": {"cell": {"a": 2.697, "c": 7.34}, "sites": [["Fe", "1a", 0, 0, 0], ["Ru", "1b", 0, 0, 0.5], ["Rh", "2h", 0.5, 0.5, 0.2439]], "relaxed_in": "r²SCAN", "starting_structure": "a calculated one from the Alexandria database"}, "values": {"plasma_frequency_eV": 5.02, "rms_fermi_velocity_1e5_m_per_s": 4.27, "resistivity_times_mean_free_path_1e-16_ohm_m2": 9.19, "lowest_plasma_frequency_eV": 2.58, "highest_plasma_frequency_eV": 5.86, "resistivity_times_mean_free_path_along_best_axis_1e-16_ohm_m2": 6.99, "resistivity_times_mean_free_path_along_worst_axis_1e-16_ohm_m2": 24.7}, "ground_state": {"method": "r²SCAN", "program": "dft", "energy_above_hull_meV_per_atom": 96, "magnetic_order": "antiferromagnetic"}, "notes_on_the_results": {"notes": ["The plasma frequency is 5.86 eV in the ab plane and 2.58 along c, with a root mean square of 5.02. On their own k-mesh, these sums have 0.70 states per eV and atom at the Fermi level.", "The resistivity times λ is 6.99 × 10⁻¹⁶ Ω m² in the ab plane and 24.7 along c, with a harmonic mean of 9.19.", "The remaining notes are on the crystal's structure and ground state.", "Against the structure on which the magnetic orders were first compared, the lowest one's relaxation strains the crystal by up to 1.6% and shifts atoms by up to 0.04 Å."]}, "run_times": {"this_property": ["r²SCAN single point with band energies, 5 runs (8 atoms, 800 k-points, spin-polarised): from 13 s (bands at 87 k-points) to 19 s (bands at 320 k-points) on 16 vCPUs (AMD EPYC), summing to 82 s.", "BoltzTraP2, band interpolation and Boltzmann transport, 3 runs (8 atoms): from 9 s (22 bands, 87 irreducible k-points) to 19 s (24 bands, 525 irreducible k-points) on 4 vCPUs (Intel Xeon), summing to 40 s.", "Together these used 25 vCPU-minutes."]}}